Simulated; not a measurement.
{"formula": "RbBi2Br7", "space_group": "P-1", "property": "large polarons", "method": {"name": "r²SCAN+rVV10, by Fröhlich's model and Feynman's solution of it, from the band masses, the Born charges and the vibrations at Γ, with the response to a field in r²SCAN", "program": "dft", "known_error": "In our tests on six simple semiconductors and halides, the electrons' coupling lay within 20% of the value that follows from measurements in five (listed by Devreese, arXiv:cond-mat/0004497) and was half of it in CuCl (whose measured phonon we took from memory), and holes, edges of d or f bands and compounds of Pb, Bi or Po weren't tested."}, "notes": ["Spin–orbit coupling is left out. Where an edge is made of the levels of Bi or Br, other than s levels, it can change that carrier's mass severalfold, and the other values change with the mass.", "Masses are in electron masses, at the polar phonons' energy from each band edge, and α is the Fröhlich coupling. The model leaves out short-range forces, which can trap a carrier whatever its α.", "Here k is in the reciprocal vectors of the cell that is given.", "The remaining notes are on the crystal's structure and ground state.", "Without spin–orbit coupling, the gap in r²SCAN+rVV10 of a compound of Pb, Bi or Po can be far wider than the real one, as it is in PbTe and Bi₂Te₃.", "With spin–orbit coupling a gap in r²SCAN+rVV10 is usually too narrow, so it needn't be nearer the real one than the gap without."], "values": {"electron_frohlich_coupling": null, "electron_polaron_binding_meV": null, "electron_polaron_mass_m_e": null, "hole_frohlich_coupling": null, "hole_polaron_binding_meV": null, "hole_polaron_mass_m_e": null, "mean_longitudinal_polar_phonon_meV": 16}, "structure": {"cell": {"a": 7.459, "b": 9.521, "c": 10.451, "alpha": 75.66, "beta": 84.46, "gamma": 76.63}, "sites": [["Rb", "2i", 0.1072, 0.1397, 0.1963], ["Bi", "2i", 0.1897, 0.292, 0.5663], ["Bi", "2i", 0.3715, 0.643, 0.1224], ["Br", "2i", -0.0057, 0.7809, 0.1599], ["Br", "2i", 0.135, 0.6244, 0.5713], ["Br", "2i", 0.2263, 0.0092, 0.5561], ["Br", "2i", 0.2481, 0.4881, 0.947], ["Br", "2i", 0.382, 0.876, 0.9208], ["Br", "2i", 0.3872, 0.3417, 0.328], ["Br", "2i", 0.4541, 0.7987, 0.2986]], "relaxed_in": "r²SCAN+rVV10", "starting_structure": "a calculated one from the Materials Project"}, "ground_state": {"method": "r²SCAN+rVV10", "program": "dft", "energy_above_hull_meV_per_atom": 6, "magnetic_order": "none"}, "notes_on_the_results": {"notes": ["ε∞ is 4.31 and ε₀ is 12.7, and 1/ε∞ − 1/ε₀, as a mean over directions, is 0.152. The longitudinal polar modes that screen most lie between 8 and 25 meV. One mean stands for them only roughly.", "Electrons, at Γ: the conductivity mass is 1.1, and α uses ⟨√m⟩² = 1.4. Summed over the polar modes, α is 5.22, and with a mean phonon of 16 meV the length √(ħ/2mω) is 13.1 Å. The polaron is bound by 92.0 meV, and its mass is 22. With the band's anisotropy, the coupling is taken to add to the polaron's mass as α = 7.45 would in a round band. By direction and band, the masses run from about 0.52 to 7.3 or more, so one mass stands for them only roughly. The polaron's mass is unsure, since at so strong a coupling it rises steeply with any error in α, and the carrier may trap itself. None of these numbers for the electrons counts as a value, since in r²SCAN+rVV10 another valley at the zone-boundary point k = (0.5, 0.5, 0), or a flat stretch of the band, lies within 0.05 eV of their edge, and the model leaves that out.", "Holes, at the zone-boundary point k = (0, 0, 0.5): the conductivity mass is 2.5, and α uses ⟨√m⟩² = 2.7. Summed over the polar modes, α is 7.38, and with a mean phonon of 16 meV the length √(ħ/2mω) is 9.3 Å. The polaron is bound by 142 meV, and its mass is 150. With the band's anisotropy, the coupling is taken to add to the polaron's mass as α = 8.98 would in a round band. By direction and band, the masses run from about 1.5 to 5.0 or more, so one mass stands for them only roughly. The polaron's binding and mass are unsure, since so strongly coupled a carrier may well trap itself and hop, which a large polaron's model doesn't describe. None of these numbers for the holes counts as a value, since in r²SCAN+rVV10 another valley at the zone-boundary point k = (0, 0.5, 0.5), or a flat stretch of the band, lies within 0.05 eV of their edge, and the model leaves that out."]}, "run_times": {"this_property": ["r²SCAN+rVV10 finite-difference Γ-point phonons with their ground state (20 atoms, 18 k-points): 5.2 min on 16 vCPUs (Intel Xeon).", "r²SCAN DFPT permittivity and Born charges with their ground state (20 atoms, 18 k-points, further k-points of its own for the field's response): 46 s on 16 vCPUs (Intel Xeon).", "r²SCAN+rVV10 single point with band energies, 7 runs (20 atoms, 18 k-points): from 13 s (bands at 22 k-points) to 51 s (bands at 189 k-points) on 16 vCPUs (Intel Xeon), summing to 3.1 min.", "Together these used 2.4 vCPU-hours."]}}